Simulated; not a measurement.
{"formula": "CaRuIrB2", "space_group": "I-4m2", "property": "relaxed structure and formation energy", "method": {"name": "r²SCAN", "program": "dft", "known_error": "On alloys and other crystals with few anions or none in our tests, it missed measured formation enthalpies by 0.05 eV per atom and volumes by 1.5% on average. Its competing phases and elements may have used any of our builds. Put on one zero, their energies agreed within 0.13 meV per atom in nine of ten, but about one magnetic run in fifty ended in another state."}, "notes": ["A learned potential took the relaxation's first steps, and DFT finished it. No distortion of lower symmetry was looked for, except any that an order of spins or orbitals brings, so the crystal may be unstable against one.", "The values with spin–orbit coupling rest on a further run, with no atom moved. All the others leave it out.", "The hull is built from a list of measured and predicted phases of these elements, in the same method. Most of those were relaxed by a learned potential and then loosely by DFT, which in a few left the potential's cell as it was.", "In our tests the cohesive energies of 22 transition metals missed by 0.4 eV per atom on average, and a compound carries its elements' errors in proportion.", "The states at the Fermi level are averaged over about 0.1 eV.", "Our list of phases has no other structure of this formula, so none was compared."], "structure": {"cell": {"a": 3.971, "c": 9.781}, "sites": [["Ca", "2a", 0, 0, 0], ["Ru", "2c", 0, 0.5, 0.25], ["Ir", "2d", 0, 0.5, 0.75], ["B", "4e", 0, 0, 0.3171]], "relaxed_in": "r²SCAN", "before_relaxation": {"source": "a calculated one from the Alexandria database", "space_group": "I-4m2", "cell": {"a": 3.994, "c": 9.838}, "sites": [["Ca", "2a", 0, 0, 0], ["Ru", "2c", 0, 0.5, 0.25], ["Ir", "2d", 0, 0.5, 0.75], ["B", "4e", 0, 0, 0.3179]]}}, "values": {"formation_energy_eV_per_atom": -0.562, "energy_above_hull_meV_per_atom": 38, "cohesive_energy_eV_per_atom": 6.14, "band_gap_eV": 0.0, "states_at_fermi_level_per_eV_per_atom": 0.29, "unenhanced_sommerfeld_coefficient_mJ_per_K2_per_mol_of_atoms": 0.69, "density_g_per_cm3": 7.65, "volume_Å3_per_atom": 15.42, "magnetic_order": "none", "formation_energy_with_spin_orbit_eV_per_atom": -0.554, "band_gap_with_spin_orbit_eV": 0.0, "states_at_fermi_level_with_spin_orbit_per_eV_per_atom": 0.3, "dimensions_of_bonding": 3, "is_polar": false, "nearest_neighbours_Å": {"Ir–B": 2.09, "Ru–B": 2.09, "Ca–B": 3.1}, "neighbours": {"Ca": "10 B (2 at 3.10 and 8 at 3.33 Å), 4 Ru at 3.15 Å, 4 Ir at 3.15 Å and 4 Ca at 3.97 Å", "Ru": "4 B at 2.09 Å, 4 Ir at 2.81 Å and 4 Ca at 3.15 Å", "Ir": "4 B at 2.09 Å, 4 Ru at 2.81 Å and 4 Ca at 3.15 Å", "B": "2 Ru at 2.09 Å, 2 Ir at 2.09 Å and 5 Ca (1 at 3.10 and 4 at 3.33 Å)"}, "shortest_distances_of_other_pairs_Å": {"Ru–Ru": 3.97, "Ir–Ir": 3.97}, "lowest_mixture_of_other_formulas": [{"formula": "CaIr2B2", "space_group": "Fddd", "share_of_atoms": 0.5, "formation_energy_eV_per_atom": -0.779, "structure_is_from": "the Materials Project"}, {"formula": "CaRu2B2", "space_group": "I4/mmm", "share_of_atoms": 0.5, "formation_energy_eV_per_atom": -0.421, "structure_is_from": "Alexandria"}], "energy_above_that_mixture_meV_per_atom": 38}, "notes_on_the_results": {"notes": ["The formation energy is relative to fcc Ca, hcp Ru, fcc Ir and α-rhombohedral B.", "No lower state came from starting with parallel or opposed spins."]}, "run_times": {"relaxation_and_ground_state": ["The learned potential PET-MAD, first guess at the structure, which DFT may not use (5 atoms): 11 s on 4 vCPUs (AMD EPYC).", "r²SCAN single point, 9 runs: from 6 s (5 atoms, 400 k-points, spin-polarised, light settings) to 16 s (10 atoms, 200 k-points, spin-polarised, light settings) on 4 vCPUs (AMD EPYC), summing to 77 s.", "r²SCAN single point (10 atoms, 288 k-points, spin-polarised, light settings): 13 s on 16 vCPUs (AMD EPYC).", "r²SCAN relaxation (5 atoms, 512 k-points, 5 steps): 9 s on 4 vCPUs (AMD EPYC).", "r²SCAN single point with band energies (5 atoms, 576 k-points, bands at 284 k-points): 11 s on 4 vCPUs (AMD EPYC).", "r²SCAN single point with density of states (5 atoms, 243 k-points, 1,944-point k-mesh for the density of states): 10 s on 4 vCPUs (AMD EPYC).", "r²SCAN+SOC single point with density of states (5 atoms, 243 k-points, 1,944-point k-mesh for the density of states): 12 s on 16 vCPUs (AMD EPYC).", "Together these used 15 vCPU-minutes."]}}